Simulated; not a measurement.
{"formula": "ZnCO3", "space_group": "R-3c", "property": "infrared spectrum", "method": {"name": "r²SCAN, from the harmonic vibrations at Γ and the Born charges", "program": "dft", "known_error": "In our tests of r²SCAN on 200 measured infrared and Raman lines of 41 crystals, half of the frequencies were within 1.6% and nine in ten within 7%, soft ones worst, but no intensity was compared with a measurement."}, "notes": ["By symmetry, the optical modes are A1g + 4Eg, seen in Raman spectra alone; 3A2u + 5Eu, seen in infrared spectra alone; and 2A1u + 3A2g, seen in neither.", "The lines are at their harmonic, transverse frequencies. Stability away from Γ wasn't calculated. Only some are described one by one, mostly the strongest. Intensities are areas, averaged over directions and for a mole of the formula as it's written. A relative one has the largest as 100, and is null where symmetry forbids the line. Brackets give the direction of the field that is absorbed. Only the main shares of the kinetic energy are given. A line with no motion named may still stretch bonds.", "The remaining notes are on the crystal's structure and ground state.", "The gap in r²SCAN is typically 20 to 30% too narrow, by our tests."], "structure": {"cell": {"a": 4.651, "c": 14.962}, "sites": [["Zn", "6b", 0, 0, 0], ["C", "6a", 0, 0, 0.25], ["O", "18e", 0.2763, 0, 0.25]], "relaxed_in": "r²SCAN", "starting_structure": "a measured one from the Crystallography Open Database"}, "values": {"infrared_active_lines": 8, "strongest_line_cm-1": 1410, "its_intensity_km_per_mol": 3100, "total_intensity_km_per_mol": 3910, "highest_polar_longitudinal_frequency_cm-1": 1576, "lines": [{"frequency_cm-1": 154, "symmetry": "A2u (∥ c)", "relative_intensity": 4, "raman_active": false, "kinetic_energy": "O 53%, Zn 39%"}, {"frequency_cm-1": 194, "symmetry": "Eu (⊥ c)", "relative_intensity": 9, "raman_active": false, "kinetic_energy": "O 59%, Zn 37%"}, {"frequency_cm-1": 287, "symmetry": "Eu (⊥ c)", "relative_intensity": 7, "raman_active": false, "kinetic_energy": "O 80%, Zn 16%", "motion": "turns CO₃ groups"}, {"frequency_cm-1": 848, "symmetry": "A2u (∥ c)", "relative_intensity": 3, "raman_active": false, "kinetic_energy": "C 78%, O 22%", "motion": "bends CO₃ groups"}, {"frequency_cm-1": 1410, "symmetry": "Eu (⊥ c)", "relative_intensity": 100, "raman_active": false, "kinetic_energy": "C 74%, O 26%", "motion": "stretches C–O antisymmetrically"}, {"frequency_cm-1": 1417, "symmetry": "Eg", "relative_intensity": null, "raman_active": true, "kinetic_energy": "C 76%, O 24%", "motion": "stretches C–O antisymmetrically"}], "all_absorbing_lines_cm-1": [154, 163, 194, 287, 339, 738, 848, 1410], "their_relative_intensities": [4, 0, 9, 7, 2, 1, 3, 100]}, "ground_state": {"method": "r²SCAN", "program": "dft", "energy_above_hull_meV_per_atom": 0, "magnetic_order": "none"}, "notes_on_the_results": {"notes": ["The Born charges, as means over directions and each element's atoms, are 2.51 for Zn, 2.36 for C and −1.62 for O."]}, "run_times": {"this_property": ["r²SCAN DFPT Γ-point phonons, permittivity and Born charges with their ground state (10 atoms, 100 k-points): 66 s on 16 vCPUs (AMD EPYC)."]}}